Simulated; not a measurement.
{"title": "C₂H₄(g) → C₂H₄*, at an atom of a step's edge and a top atom bonded to it (bare Si and bare C) on otherwise H-covered 4H-SiC(000-1) with bilayer steps", "sort": "addition to dangling bonds", "process": "epitaxy on 4H-SiC from the vapour, or its doping, pretreatment or contamination", "equation": "C₂H₄(g) → C₂H₄*", "surface": "H-covered 4H-SiC(000-1) with bilayer steps: the face that ends in C, with a strip of the top bilayer, four zigzag chains wide, that runs along ⟨11-20⟩ and repeats every eight. The slab is two atomic layers thinner between the strips. The site is at the edge that ends in atoms with one dangling bond each. At the other edge, a top atom of Si is bonded to the lower terrace, and one of C bears two H. The terraces are far narrower than an off-axis wafer's, and only one of the polytype's two sorts of bilayer is on top. Each dangling bond bears H, except at the reacting site. The site is an atom of a step's edge and a top atom bonded to it (Si and C), which are bare. What it costs to uncover a site isn't counted. In the equation, * marks a group on the surface.", "molecules": ["ethylene"], "series": [{"series": "addition to dangling bonds, as the site changes (reaction: C₂H₄(g) → C₂H₄*; crystal: 4H-SiC; face: (000-1) with bilayer steps; cover of the other sites: H)", "what_changes": "the site", "here": "at an atom of a step's edge and a top atom bonded to it (bare Si and bare C)"}, {"series": "addition to dangling bonds, as the reaction changes (crystal: 4H-SiC; face: (000-1) with bilayer steps; cover of the other sites: H; at an atom of a step's edge and a top atom bonded to it (bare Si and bare C))", "what_changes": "the reaction", "here": "C₂H₄(g) → C₂H₄*"}, {"series": "addition to dangling bonds, as the face changes (reaction: C₂H₄(g) → C₂H₄*; crystal: 4H-SiC; cover of the other sites: H; site: an atom of a step's edge and a top atom bonded to it)", "what_changes": "the face", "here": "(000-1) with bilayer steps, at an atom of a step's edge and a top atom bonded to it (bare Si and bare C)"}], "method": {"slab": "The slab has 6 atomic layers, and was built at the bulk's r²SCAN+rVV10 lattice constants. Its lowest two layers are held, as is the underside's ending of H. The top's reconstruction and cover were chosen, and weren't tested against others. For this record DFT relaxed all but the 96 held atoms of the slab's 230 (Si₈₀C₈₀H₇₀), in a periodic cell of 12.30 by 21.30 Å at 90° (2.62 nm²) that is 25 Å high.", "dft": "Plane-wave PAW DFT in our DFT code, with a cutoff of 510 eV (around which the plane waves fade out), the single k-point (0.25, 0.25), Gaussian smearing of 0.02 eV and a dipole correction. Each gas is one molecule in a box, at the same cutoff. Structures were converged on r²SCAN+rVV10's own forces, to 0.03 eV/Å unless a doubt says otherwise, by our optimiser, in which a learned potential only chooses the next point. Each energy is then a single point with a search for lower electronic states, magnetic ones included. The values in HSE06-D3(BJ), rev-vdW-DF2, RPBE and ωB97M-V are such single points on r²SCAN+rVV10's structures, and not those methods' own minima or saddles. RPBE has no dispersion term, so can put a state that dispersion binds, as it does a large adsorbed molecule, far too high.", "search": "Paths were searched with the potential PET-MAD (PET-MAD-S 1.6, learned from r²SCAN without spin), with D3(BJ) added. From 1 choice of reacting atoms it relaxed 96 poses with the bonds half made, tried to climb from 2 of them to saddles, and drove the bonds from 10 other starts, and found 6 paths, repeats included. 2 of the lowest paths were then tried in DFT. The record gives one that runs downhill from the gas if there is one, and otherwise the lowest, preferring those without side reactions. Each saddle has a negative curvature in DFT, and was followed down on both sides. A lower path, or another reaction altogether, may exist. Any barrier between the gas and the path's start wasn't searched for in DFT.", "zero_point_terms": "They are harmonic, from the vibrations of 16 atoms at and around the reacting bonds, with all the others held. Each is for r²SCAN+rVV10's own states, and needn't suit a method whose value is between others.", "warnings": "The optimiser's points go through the program's interface for dynamics, which can warn of a trajectory's energy whenever the search jumps to an unrelated structure. A real change of electronic state at a given structure shows against its single point, and is then listed as a doubt."}, "known_errors": ["This sort of step missed our check against measurements. Against the measured activation energy of acetylene's sticking on Si(001), with zero-point terms added and the lowest of our mechanisms, r²SCAN+rVV10 was 0.50 eV too low (311% of its size). On the same structures the error was 0.48 eV (302%) in HSE06-D3(BJ), 0.41 eV (255%) in rev-vdW-DF2, 0.01 eV (6%) in RPBE. An apparent activation energy of sticking is only a rough measure of the saddle's energy from the gas.", "In 94 random steps of this kind, a second search with two to four times the tries found a path more than 0.1 eV lower, or one with no barrier, in 6, where barriers averaged 1.0 eV. Six slower ones hadn't ended, and neither search can find a mechanism that wasn't among its routes.", "On our structures, mostly of non-metals, VASP's single points repeated 133 of r²SCAN+rVV10's barriers to 0.008 eV on average (1% of their mean size), and 159 reaction energies to 0.012 eV (1%). A finer k-mesh moved such values by under 0.01 eV on average (under 1%), and by 0.17 eV at most.", "Energies are electronic ones, extrapolated to no smearing, with no zero-point, thermal or entropy terms and no spin–orbit coupling. They hold for this slab and coverage, and the slab's size wasn't varied for this case."], "reacting_bonds": {"site_and_mechanism": "one C atom bonds to each site", "bonds_to_form": ["C231–Si19", "C232–C2"]}, "outcome": "One saddle was found on the path.", "values": [{"quantity": "barrier", "definition": "The energy of the saddle less that of the path's start.", "eV": {"r²SCAN+rVV10": 0.1, "HSE06-D3(BJ)": 0.1, "rev-vdW-DF2": 0.13, "RPBE": 0.28, "ωB97M-V": 0.17}, "agreement": "The slab's 4 methods with dispersion span 0.07 eV.", "zero_point_term_to_add_eV": {"r²SCAN+rVV10": 0.01}}, {"quantity": "saddle's energy from the gas", "definition": "The energy of the saddle less that of the reactants apart. It's negative where the saddle lies below the gas's level.", "eV": {"r²SCAN+rVV10": -0.26, "HSE06-D3(BJ)": -0.33, "rev-vdW-DF2": -0.19, "RPBE": 0.46, "ωB97M-V": -0.25}, "agreement": "The slab's 4 methods with dispersion agree on the sign, and span 0.14 eV, or 54% of r²SCAN+rVV10's value. RPBE, without dispersion, has the opposite sign to r²SCAN+rVV10.", "zero_point_term_to_add_eV": {"r²SCAN+rVV10": 0.06}}, {"quantity": "reverse barrier", "definition": "The energy of the saddle less that of the path's end.", "eV": {"r²SCAN+rVV10": 2.17, "HSE06-D3(BJ)": 2.29, "rev-vdW-DF2": 2.09, "RPBE": 2.04, "ωB97M-V": 2.29}, "agreement": "The slab's 4 methods with dispersion span 0.20 eV, or 9% of r²SCAN+rVV10's value.", "zero_point_term_to_add_eV": {"r²SCAN+rVV10": -0.09}}, {"quantity": "largest rise", "definition": "Each method's own largest rise from one state to a later one, between the reactants and the products, among the states that it calculated. In r²SCAN+rVV10 it's from the path's start to the saddle.", "eV": {"r²SCAN+rVV10": 0.1, "HSE06-D3(BJ)": 0.1, "rev-vdW-DF2": 0.13, "RPBE": 0.46, "ωB97M-V": 0.17}, "agreement": "The slab's 4 methods with dispersion span 0.07 eV.", "zero_point_term_to_add_eV": {"r²SCAN+rVV10": 0.01}}, {"quantity": "adsorption energy", "definition": "The energy of the path's start less that of the reactants apart. It's negative where the gas binds, before it reacts. Only places near the reacting sites were searched.", "eV": {"r²SCAN+rVV10": -0.36, "HSE06-D3(BJ)": -0.43, "rev-vdW-DF2": -0.32, "RPBE": 0.18, "ωB97M-V": -0.42}, "agreement": "The slab's 4 methods with dispersion agree on the sign, and span 0.11 eV, or 31% of r²SCAN+rVV10's value. RPBE, without dispersion, has the opposite sign to r²SCAN+rVV10.", "zero_point_term_to_add_eV": {"r²SCAN+rVV10": 0.05}}, {"quantity": "reaction energy", "definition": "The energy of the path's end less that of the reactants apart. It's negative where the step releases energy. The product is the minimum in which this path ends, and may not be the lowest.", "eV": {"r²SCAN+rVV10": -2.43, "HSE06-D3(BJ)": -2.62, "rev-vdW-DF2": -2.29, "RPBE": -1.58, "ωB97M-V": -2.53}, "agreement": "The slab's 4 methods with dispersion agree on the sign, and span 0.33 eV, or 14% of r²SCAN+rVV10's value. RPBE, without dispersion, has the same sign as r²SCAN+rVV10.", "zero_point_term_to_add_eV": {"r²SCAN+rVV10": 0.15}}], "rate_constants": {"about": "log₁₀ of rates in s⁻¹ over one saddle at one site, by harmonic transition-state theory. Each takes its method's energies, and r²SCAN+rVV10's quantum vibrations of the atoms that the zero-point terms cover, with those under 50 cm⁻¹ raised to that. The spread is that of the methods with dispersion. It isn't the whole error, since tunnelling, other paths, anharmonic motion and the other atoms' entropy are left out. None is given where a barrier is too low for the theory, or from a molecule that the method binds by under 3kT. They haven't been checked against measurements, and aren't rates of growth or etching.", "tables": [{"of": "From the gas over the saddle. It's for a free site and an ideal gas at 1 Torr, and holds while adsorbed molecules mostly desorb again. None is given where they would mostly fill the site.", "rates": [{"celsius": 1100, "log10_per_second": {"r²SCAN+rVV10": 2.6, "HSE06-D3(BJ)": 2.9, "rev-vdW-DF2": 2.4, "RPBE": 0.0, "ωB97M-V": 2.6}, "spread_in_decades": 0.5}, {"celsius": 1350, "log10_per_second": {"r²SCAN+rVV10": 2.6, "HSE06-D3(BJ)": 2.9, "rev-vdW-DF2": 2.5, "RPBE": 0.4, "ωB97M-V": 2.6}, "spread_in_decades": 0.4}, {"celsius": 1600, "log10_per_second": {"r²SCAN+rVV10": 2.7, "HSE06-D3(BJ)": 2.9, "rev-vdW-DF2": 2.5, "RPBE": 0.7, "ωB97M-V": 2.6}, "spread_in_decades": 0.4}]}, {"of": "From the path's start over the saddle. The molecule can desorb instead, so this doesn't rank gases by how readily they react.", "rates": [{"celsius": 1100, "log10_per_second": {"r²SCAN+rVV10": null, "HSE06-D3(BJ)": 11.0, "rev-vdW-DF2": null, "RPBE": null, "ωB97M-V": 10.7}}]}, {"of": "Backwards from the path's end over the saddle.", "rates": [{"celsius": 1100, "log10_per_second": {"r²SCAN+rVV10": 6.7, "HSE06-D3(BJ)": 6.2, "rev-vdW-DF2": 6.9, "RPBE": 7.1, "ωB97M-V": 6.2}, "spread_in_decades": 0.7}, {"celsius": 1350, "log10_per_second": {"r²SCAN+rVV10": 7.9, "HSE06-D3(BJ)": 7.5, "rev-vdW-DF2": 8.1, "RPBE": 8.3, "ωB97M-V": 7.5}, "spread_in_decades": 0.6}, {"celsius": 1600, "log10_per_second": {"r²SCAN+rVV10": 8.8, "HSE06-D3(BJ)": 8.5, "rev-vdW-DF2": 9.0, "RPBE": 9.1, "ωB97M-V": 8.5}, "spread_in_decades": 0.5}]}]}, "notes": ["In the potential, 3 of the 6 paths that were found reached the product with no saddle."], "states": {"about": "All of these are r²SCAN+rVV10's, unless a key names another method. An atom's number is its place in the cell, and a bonded neighbour is any atom within about 1.3 times the sum of the covalent radii, which at a saddle can be a mere contact. Energies count from the surface before the step, with any arriving gas far away. An imaginary wavenumber is from DFT's curvature along a direction that the optimiser's model gave, so its size is a lower limit. Stiff vibrations are the harmonic ones above 1300 cm⁻¹, of the atoms around the reacting bonds alone. A slab's gap and edges are those of the whole thin slab at its k-points, surface states and underside included, so they aren't the material's own. Those points omit Γ, so they can overstate even the slab's gap, and serve only to compare states. Where a molecule has no bound empty level, its LUMO is a state of its box. The dipole is the whole cell's, and is positive where its positive end is on top.", "in_order": [{"state": "the surface before the step", "is": "a minimum", "stiff_vibrations_per_cm": [2124, 3048], "bonded_neighbours_Å": {"C2": "Si19 1.74, Si18 1.82, Si22 1.85", "Si19": "C2 1.74, C3 1.83, C47 1.83"}, "bader_charges_e": {"C2": -2.78, "Si19": 2.72}, "gap_eV": {"r²SCAN+rVV10": 2.13, "HSE06-D3(BJ)": 2.8}, "band_edges_from_the_vacuum_eV": {"r²SCAN+rVV10": {"highest_filled": -4.41, "lowest_empty": -2.27}, "HSE06-D3(BJ)": {"highest_filled": -4.8, "lowest_empty": -2.0}}, "dipole_e_Å": 2.28}, {"state": "the arriving gas", "is": "a molecule of C₂H₄", "stiff_vibrations_per_cm": [1384, 1472, 1683, 3119, 3139, 3196, 3226], "bonded_neighbours_Å": {"C231": "H233 1.08, H234 1.08, C232 1.32", "C232": "H236 1.08, H235 1.08, C231 1.32"}, "bader_charges_e": {"C231": -0.03, "C232": -0.03}, "homo_lumo_gap_eV": {"r²SCAN+rVV10": 6.24, "HSE06-D3(BJ)": 7.1}}, {"state": "the path's start", "is": "a minimum", "energy_eV": -0.36, "lengths_Å": {"C231–Si19": 3.49, "C232–C2": 3.33}, "bonded_neighbours_Å": {"C2": "Si19 1.74, Si18 1.82, Si22 1.84", "Si19": "C2 1.74, C3 1.83, C47 1.84", "C231": "H234 1.08, H233 1.08, C232 1.33", "C232": "H235 1.08, H236 1.08, C231 1.33"}, "bader_charges_e": {"C2": -2.78, "Si19": 2.72, "C231": -0.06, "C232": -0.06, "sum over the atoms from the gas": 0.01}, "gap_eV": {"r²SCAN+rVV10": 2.27, "HSE06-D3(BJ)": 2.92}, "dipole_e_Å": 2.36}, {"state": "the saddle", "is": "a saddle", "energy_eV": -0.26, "lengths_Å": {"C231–Si19": 2.46, "C232–C2": 2.77}, "imaginary_wavenumber_per_cm": 158, "bonded_neighbours_Å": {"C2": "Si19 1.76, Si18 1.81, Si22 1.83", "Si19": "C2 1.76, C3 1.84, C47 1.87", "C231": "H233 1.08, H234 1.08, C232 1.35", "C232": "H235 1.08, H236 1.08, C231 1.35"}, "bader_charges_e": {"C2": -2.77, "Si19": 2.75, "C231": -0.21, "C232": -0.04, "sum over the atoms from the gas": 0.0}, "gap_eV": {"r²SCAN+rVV10": 1.79, "HSE06-D3(BJ)": 2.44}, "dipole_e_Å": 2.56}, {"state": "the path's end", "is": "a minimum", "energy_eV": -2.43, "lengths_Å": {"C231–Si19": 1.9, "C232–C2": 1.57}, "stiff_vibrations_per_cm": [1437, 1489, 2137, 2992, 3018, 3040, 3054, 3122], "bonded_neighbours_Å": {"C2": "C232 1.57, Si18 1.86, Si22 1.87, Si19 1.87", "Si19": "C2 1.87, C3 1.87, C47 1.87, C231 1.90, C232 2.33", "C231": "H233 1.09, H234 1.09, C232 1.58, Si19 1.90", "C232": "H236 1.09, H235 1.10, C2 1.57, C231 1.58, Si19 2.33"}, "bader_charges_e": {"C2": -2.19, "Si19": 2.85, "C231": -0.68, "C232": 0.05, "sum over the atoms from the gas": -0.68}, "gap_eV": {"r²SCAN+rVV10": 3.28, "HSE06-D3(BJ)": 3.88}, "dipole_e_Å": 2.48, "other_bonds_since_the_reactants": "Si19–C232 formed"}]}, "structures": {"about": "Positions in Å of the reacting groups and the atoms that hold them, with the vacuum along +z. The slab is periodic in its plane, so two bonded atoms may be printed a cell apart. The minima and saddles are r²SCAN+rVV10's.", "the path's start": "C2 4.60 9.73 13.15; C3 7.69 9.72 13.12; Si18 3.11 8.89 12.53; Si19 6.09 9.15 12.45; Si22 4.61 11.48 12.57; C47 6.16 8.87 10.63; C231 6.56 6.03 13.95; C232 5.84 6.97 14.56; H233 6.10 5.28 13.32; H234 7.64 5.99 14.05; H235 4.76 7.02 14.46; H236 6.30 7.71 15.20", "the saddle": "C2 4.59 9.75 13.15; C3 7.69 9.73 13.13; Si18 3.11 8.91 12.53; Si19 6.09 9.06 12.52; Si22 4.60 11.48 12.56; C47 6.16 8.86 10.66; C231 6.34 6.94 13.73; C232 5.60 7.63 14.63; H233 5.88 6.18 13.11; H234 7.42 6.98 13.74; H235 4.53 7.50 14.71; H236 6.05 8.32 15.33", "the path's end": "C2 4.59 9.73 13.13; C3 7.69 9.77 13.09; Si18 3.07 8.89 12.48; Si19 6.15 8.91 12.50; Si22 4.60 11.52 12.58; C47 6.17 8.85 10.63; C231 5.75 7.78 13.97; C232 4.96 9.04 14.50; H233 5.05 6.96 13.81; H234 6.57 7.44 14.60; H235 4.10 8.78 15.11; H236 5.61 9.67 15.12"}, "run_times": ["relaxations with the learned potential PET-MAD and D3(BJ) (230 atoms): 66 s on 8 vCPUs (AMD EPYC).", "search for the step's paths with the learned potential PET-MAD and D3(BJ) (236 atoms): 4,450 s on 16 vCPUs (AMD EPYC).", "r²SCAN+rVV10 relaxation in our DFT code, with the learned potential PET-MAD choosing the steps, 3 runs (230 to 236 atoms): 120 to 138 s each on 16 vCPUs (AMD EPYC, Intel Xeon).", "r²SCAN+rVV10 single point in our DFT code, with a search for lower electronic states, 6 runs (230 to 236 atoms): 208 to 337 s each on 16 vCPUs (AMD EPYC).", "r²SCAN+rVV10 relaxation of a molecule in our DFT code, with the learned potential PET-MAD choosing the steps (6 atoms): 15 s on 8 vCPUs (AMD EPYC).", "r²SCAN+rVV10 single point of a molecule in our DFT code, with a search for lower electronic states (6 atoms): 28 s on 8 vCPUs (AMD EPYC).", "r²SCAN+rVV10 search for saddles and their ends in our DFT code, with the learned potential PET-MAD choosing the steps (236 atoms): 1,391 s on 16 vCPUs (AMD EPYC).", "rev-vdW-DF2 single point of a molecule in our DFT code, with a search for lower electronic states (6 atoms): 9 s on 8 vCPUs (AMD EPYC).", "RPBE single point of a molecule in our DFT code, with a search for lower electronic states (6 atoms): 5 s on 8 vCPUs (AMD EPYC).", "HSE06-D3(BJ) single point of a molecule in our DFT code, with a search for lower electronic states (6 atoms): 13 s on 8 vCPUs (AMD EPYC).", "ωB97M-V single point of a molecule in our DFT code, with a search for lower electronic states (6 atoms): 30 s on 8 vCPUs (AMD EPYC).", "rev-vdW-DF2 single point in our DFT code, with a search for lower electronic states (230 atoms): 135 s on 16 vCPUs (AMD EPYC).", "RPBE single point in our DFT code, with a search for lower electronic states (230 atoms): 126 s on 16 vCPUs (Intel Xeon).", "HSE06-D3(BJ) single point in our DFT code, with a search for lower electronic states (230 atoms): 30 s on one H200.", "ωB97M-V single point in our DFT code, with a search for lower electronic states (230 atoms): 111 s on one H200.", "rev-vdW-DF2 single points on 3 structures in our DFT code, with a search for lower electronic states (236 atoms): 456 s on 16 vCPUs (AMD EPYC).", "RPBE single points on 3 structures in our DFT code, with a search for lower electronic states (236 atoms): 669 s on 16 vCPUs (Intel Xeon).", "HSE06-D3(BJ) single points on 3 structures in our DFT code, with a search for lower electronic states (236 atoms): 84 s on one H200.", "ωB97M-V single points on 3 structures in our DFT code, with a search for lower electronic states (236 atoms): 300 s on one H200.", "r²SCAN+rVV10 force constants by finite differences in our DFT code, 4 runs (230 to 236 atoms): 950 to 2,794 s each on 16 vCPUs (AMD EPYC).", "r²SCAN+rVV10 force constants by finite differences in our DFT code (6 atoms): 66 s on 8 vCPUs (AMD EPYC)."]}